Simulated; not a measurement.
{"formula": "Rb2Mg5As4", "space_group": "Cmcm", "property": "point defect", "of": {"defect": "Ge on As's site", "site": ["As", "8f", 0, 0.2726, 0.0964]}, "method": {"name": "HSE06 supercell at one k-point, with the atoms held where r²SCAN+rVV10 left them after a search in PBEsol, and corrected for its size", "program": "VASP 6.6.1, with our DFT code for the band gap and the permittivities, and pydefect 0.10.1 for the correction"}, "notes": ["Each charge's spin was chosen at a k-point that splits degenerate levels, and in PBEsol unless another came close there, so a higher one may be the true one. Only the nearest neighbours are listed, so longer bonds may be left out.", "The remaining notes are on the crystal's structure and ground state.", "The gap in r²SCAN+rVV10 is typically 20 to 30% too narrow, by our tests."], "caution": "Some of these results are doubtful; see the notes after them.", "structure": {"cell": {"a": 12.218, "b": 7.332, "c": 12.309}, "sites": [["Rb", "8e", 0.2123, 0, 0], ["Mg", "4c", 0, 0.0061, 0.25], ["Mg", "8f", 0, 0.3588, 0.6093], ["Mg", "8g", 0.1441, 0.3741, 0.25], ["As", "8f", 0, 0.2726, 0.0964], ["As", "8g", 0.1567, 0.7452, 0.25]], "relaxed_in": "r²SCAN+rVV10", "starting_structure": "a guess, made by putting other elements into another crystal's structure, and relaxing or resizing it with learned potentials"}, "values": {"host_band_gap_eV": 2.1, "stable_charges": [1, 0, -1], "transition_levels": [{"charges": "+1/0", "above_valence_band_eV": 0.28, "below_conduction_band_eV": 1.82}, {"charges": "0/-1", "above_valence_band_eV": 0.8, "below_conduction_band_eV": 1.3}]}, "ground_state": {"method": "r²SCAN+rVV10", "program": "our DFT code", "energy_above_hull_meV_per_atom": 0, "magnetic_order": "none"}, "notes_on_the_results": {"notes": ["Charges from +1 to −1 were calculated, in a supercell of 66 atoms whose images lie 12.2 Å apart. There, at one mean-value k-point, away from Γ, VASP relaxed ten defect structures with PBEsol, and then, with r²SCAN+rVV10, the best at each charge that the defect held. A relaxation stops, often at its first step in the second functional, once it is predicted to gain under 4 meV more in the first or 8 meV in the second, and that gain is counted. One that runs out of steps may have up to 50 meV left. The size correction (after Kumagai and Oba) uses a static permittivity of 11.1 to 12.8 by axis. Of two sites it is on the one that is lowest at a charge of −1, by 0.02 eV in PBEsol. Its other charges were started only there, and on another site its levels may differ.", "VASP then ran HSE06 on three of the defect's structures and on the perfect cell, with the atoms held. Those are the states that were stable in r²SCAN or might become so, and the hybrid hasn't tested any other charge. The valence-band top is the perfect cell's highest level, moved by r²SCAN's step from its k-point to the true top, and the gap of 2.1 eV is HSE06's by our DFT code.", "As the Fermi level rises through the gap, the defect's charge goes from +1 to 0, then −1. (+1/0) lies 0.28 eV above the valence-band top and 1.82 eV below the conduction-band bottom. (0/−1) lies 0.80 eV above the valence-band top and 1.30 eV below the conduction-band bottom.", "Counting from the valence-band top, the study from r²SCAN+rVV10's energies, in the same gap, has (+1/0) at 0.31 eV; (0/−1) at 0.84 eV.", "At a charge of −1, it has 5 Mg at 2.57 to 2.69 Å and 2 Rb at 3.43 Å, where As had 5 Mg at 2.61 to 2.72 Å and 2 Rb at 3.48 Å. At a charge of 0, with one unpaired electron and 55% of the atoms' spin on one Ge, it has 5 Mg at 2.61 to 2.77 Å and 2 Rb at 3.47 Å, where As had 5 Mg at 2.61 to 2.72 Å and 2 Rb at 3.48 Å. At a charge of +1, with two unpaired electrons and 53% of the atoms' spin on one Ge, it has 5 Mg at 2.72 to 2.83 Å and 2 Rb at 3.52 Å, where As had 5 Mg at 2.61 to 2.72 Å and 2 Rb at 3.48 Å."], "on_the_method": {"known_error": "Only two deep acceptors' levels were checked, which were 0.06 and 0.13 eV deeper than measured."}}, "run_times": {"this_property": ["Our DFT code, r²SCAN single point (22 atoms, 16 k-points): 16 s on 4 vCPUs (Intel Xeon).", "Our DFT code, r²SCAN single point (22 atoms, 81 k-points): 9 s on 16 vCPUs (AMD EPYC).", "Our DFT code, r²SCAN single point with band energies, 2 runs (22 atoms, 16 k-points): 6 s (bands at 17 k-points) and 18 s (bands at 43 k-points) on 16 vCPUs.", "Our DFT code, r²SCAN single point with band energies, 2 runs (22 atoms): 28 s (16 k-points, bands at 8 k-points) and 37 s (32 k-points, bands at 4 k-points) on 4 vCPUs (Intel Xeon).", "Our DFT code, HSE06 single point with band energies (22 atoms, 24 k-points, bands at 1 k-point): 1.9 min on 32 vCPUs (Intel Xeon).", "Our DFT code, r²SCAN DFPT Γ-point phonons, permittivity and Born charges with their ground state (22 atoms, 32 k-points, further k-points of its own for the field's response): 2.5 min on 16 vCPUs (AMD EPYC).", "pydefect, finite-size charge corrections, 12 runs: 2 to 3 s each on 4 vCPUs, summing to 29 s.", "Its runs, timed or not, include those on the perfect crystal, and the semilocal search for the defect's structures."]}}